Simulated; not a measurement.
{"formula": "Cs2KCrH6", "space_group": "Fm-3m", "property": "effective masses", "method": {"name": "r²SCAN without spin–orbit coupling or phonons, as the bare bands' conductivity masses, averaged over each edge's carriers at 300 K", "program": "The DFT code and BoltzTraP2 26.3.1", "known_error": "We have no test on magnets or on bands as narrow as its holes', whose masses depend strongly on the functional, and whose real carriers often hop as small polarons."}, "notes": ["The distance to the next band is the least at one k-point, among the states within 0.1 eV of the edge.", "The masses are averaged over magnetic domains.", "Spin–orbit coupling splits a degenerate valence top, and in our tests on nine cubic crystals made the holes' density-of-states mass 1.8 times lighter.", "The moments are held in their order, which a real crystal may have lost at 300 K. Another order, even of nearly the same energy, can halve or double a heavy mass.", "Values are capped at 50 mₑ. A heavier mass is only rough, and the interpolation's noise can make it far too light.", "The remaining notes are on the crystal's structure and ground state.", "r²SCAN can choose the wrong magnetic order, or give one to a crystal that really has none."], "caution": "The crystal's structure or ground state is in some doubt; see the notes after the results.", "values": {"electron_mass_mₑ": 2.1, "electron_density_of_states_mass_mₑ": 5.0, "effective_density_of_conduction_states_at_300_K_per_cm3": 2.8e+20, "distance_to_the_next_conduction_band_of_its_spin_eV": 0.11, "hole_mass_mₑ": "over 50", "hole_density_of_states_mass_mₑ": 39, "effective_density_of_valence_states_at_300_K_per_cm3": 6.1e+21, "distance_to_the_next_valence_band_of_its_spin_eV": 0.0}, "structure": {"cell": {"a": 8.924}, "sites": [["Cs", "8c", 0.25, 0.25, 0.25], ["K", "4a", 0, 0, 0], ["Cr", "4b", 0.5, 0.5, 0.5], ["H", "24e", 0.3023, 0, 0]], "relaxed_in": "r²SCAN", "starting_structure": "a calculated one from the Alexandria database"}, "ground_state": {"method": "r²SCAN", "program": "dft", "energy_above_hull_meV_per_atom": 0, "magnetic_order": "antiferromagnetic"}, "notes_on_the_results": {"notes": ["Holes: 110 mₑ in all directions. Their density-of-states mass, with all bands and valleys, is 38.9 mₑ. Two bands of one spin meet at the edge, to within 5 meV.", "The magnetic cell is twice as large as the crystal's primitive cell. That folds the bands, so the next band can be the same one, brought from another wavevector.", "The remaining notes are on the crystal's structure and ground state.", "Without a U, the gap in r²SCAN of a compound with moments on an open d shell can be several times too narrow."]}, "run_times": {"this_property": ["r²SCAN single point with band energies, 5 runs (20 atoms, 108 k-points, spin-polarised): from 5 s (bands at 28 k-points) to 21 s (bands at 170 k-points) on 16 vCPUs, summing to 74 s.", "BoltzTraP2, band interpolation and Boltzmann transport (20 atoms, 12 bands, 314 irreducible k-points): 5 s on 4 vCPUs (Intel Xeon).", "Together these used 20 vCPU-minutes."]}}